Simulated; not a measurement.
{"formula": "AgAu5Zn6", "space_group": "Immm", "property": "plasma frequency and Fermi velocity", "method": {"name": "r²SCAN", "program": "The DFT code and BoltzTraP2 26.3.1", "known_error": "In our tests on 28 metals, its plasma frequencies missed the measured ones by 13% in the median and were mostly too high, most of all in the magnets Fe and FeSn, at 1.7 and 2.6 times the measured."}, "notes": ["BoltzTraP2 interpolated the bands from 9786 irreducible k-points. The sums over the Fermi surface are at 300 K, without spin–orbit coupling. The plasma frequency is Drude's, unscreened. All electrons are taken to have one mean free path λ, which isn't calculated. Correlations that make electrons heavier are left out."], "structure": {"cell": {"a": 4.402, "b": 6.453, "c": 13.192}, "sites": [["Ag", "2a", 0, 0, 0], ["Au", "2d", 0.5, 0, 0.5], ["Au", "4i", 0, 0, 0.3291], ["Au", "4j", 0.5, 0, 0.1582], ["Zn", "4h", 0, 0.24, 0.5], ["Zn", "8l", 0, 0.2549, 0.1684]], "relaxed_in": "r²SCAN", "starting_structure": "a calculated one from the Alexandria database"}, "values": {"plasma_frequency_eV": 8.35, "rms_fermi_velocity_1e5_m_per_s": 13.4, "resistivity_times_mean_free_path_1e-16_ohm_m2": 9.75, "lowest_plasma_frequency_eV": 8.12, "highest_plasma_frequency_eV": 8.52, "resistivity_times_mean_free_path_along_best_axis_1e-16_ohm_m2": 9.46, "resistivity_times_mean_free_path_along_worst_axis_1e-16_ohm_m2": 10.3}, "ground_state": {"method": "r²SCAN", "program": "dft", "energy_above_hull_meV_per_atom": 7, "magnetic_order": "none"}, "notes_on_the_results": {"notes": ["The plasma frequency is 8.52 eV along b, 8.40 along a and 8.12 along c, with a root mean square of 8.35. On their own k-mesh, these sums have 0.23 states per eV and atom at the Fermi level.", "The resistivity times λ is 9.46 × 10⁻¹⁶ Ω m² along b, 9.50 along a and 10.3 along c, with a harmonic mean of 9.75."]}, "run_times": {"this_property": ["r²SCAN single point with band energies, 25 runs (12 atoms, 243 k-points): from 7 s (bands at 77 k-points) to 36 s (bands at 890 k-points) on 16 vCPUs, summing to 11 min.", "BoltzTraP2, band interpolation and Boltzmann transport, 4 runs (12 atoms, 7 bands): from 11 s (454 irreducible k-points) to 24 s (1,178 irreducible k-points) on 4 vCPUs, summing to 60 s.", "BoltzTraP2, band interpolation and Boltzmann transport, 2 runs (12 atoms, 7 bands): 44 s (3,306 irreducible k-points) and 5.2 min (9,786 irreducible k-points) on 32 vCPUs (AMD EPYC).", "Together these used 6.1 vCPU-hours."]}}